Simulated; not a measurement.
{"formula": "TaMn2", "space_group": "P6_3/mmc", "property": "relaxed structure and ground state", "method": {"name": "r²SCAN+rVV10", "program": "dft", "spin_orbit_shift_from": {"band gap": "r²SCAN+rVV10+SOC", "formation energy": "r²SCAN+rVV10+SOC"}, "in_general": "The crystal is relaxed with density functional theory in a plane-wave PAW code, using r²SCAN+rVV10, with spin. That is r²SCAN, a meta-GGA functional, with the nonlocal rVV10 term for dispersion forces. DFT starts from a learned potential's guess (PET-MAD or PET-OMat) where that lies near the starting structure, and from the starting structure too where the guess goes far. A few collinear magnetic orders are tried wherever a moment survives, and the relaxation keeps the starting symmetry unless such an order lowers it. All this is at 0 K, for perfectly ordered crystals, without zero-point energy, spin–orbit coupling or a Hubbard U.", "caveats": ["In our tests, without rVV10, r²SCAN made most magnetic metals' net moments too large, a few by over half. A weak moment can be several times too large, and even a large one may not be real."]}, "notes": ["In our tests, without rVV10, r²SCAN made most magnetic metals' net moments too large, a few by over half. A weak moment can be several times too large, and even a large one may not be real."], "caution": "Some of these results are doubtful; see the notes after them.", "structure": {"cell": {"a": 4.94, "c": 7.955}, "sites": [["Ta", "4f", "1/3", "2/3", 0.0679], ["Mn", "2a", 0, 0, 0], ["Mn", "6h", 0.8285, 0.657, 0.25]], "relaxed_in": "r²SCAN+rVV10", "starting_structure": "a calculated one from the Materials Project", "before_relaxation": {"space_group": "P6_3/mmc", "cell": {"a": 4.952, "c": 7.869}, "sites": [["Ta", "4f", "1/3", "2/3", 0.0603], ["Mn", "2a", 0, 0, 0], ["Mn", "6h", 0.8301, 0.6602, 0.25]]}}, "values": {"volume_Å3_per_atom": 14.01, "density_g_per_cm3": 11.49, "formation_energy_eV_per_atom": -0.115, "cohesive_energy_eV_per_atom": 5.2, "band_gap_eV": 0.0, "formation_energy_with_spin_orbit_eV_per_atom": -0.12, "band_gap_with_spin_orbit_eV": 0.0, "magnetic_order": "antiferromagnetic", "net_spin_moment_μB_per_formula_unit": 0.0, "largest_atomic_spin_moment_μB": 2.65}, "notes_on_the_results": {"notes": ["Relaxed TaMn₂: space group P6_3/mmc, 12 atoms in the primitive cell, 14.01 Å³ per atom, 11.49 g/cm³", "Neighbours: Ta has 12 Mn (6 at 2.86, 3 at 2.88 and 3 at 2.90 Å) and 4 Ta (1 at 2.90 and 3 at 3.05 Å). Mn1 has 6 Mn at 2.47 Å and 6 Ta at 2.90 Å [icosahedron]. Mn2 has 6 Mn (2 at 2.40, 2 at 2.47 and 2 at 2.54 Å) and 6 Ta (4 at 2.86 and 2 at 2.88 Å) [icosahedron].", "Formation energy: −0.115 eV per atom, from bcc Ta (space group Im-3m) and antiferromagnetic δ-Mn (space group Im-3m, lower in r²SCAN+rVV10 than its usual form).", "Cohesive energy: 5.20 eV per atom, from free atoms. The elements' own are Ta 8.34, Mn 3.46. The calculated values leave out spin–orbit coupling, which lowers the cohesive energy of this crystal by 0.14 eV per atom, to 5.06. That estimate combines the change in its formation energy with those in the elements' own cohesive energies.", "Magnetism: antiferromagnetic, with no net moment. Spins are opposed in 2/3 of the Mn2–Mn2 pairs at 2.40 Å and in all of the Mn1–Mn2 pairs at 2.47 Å. The moments within atomic spheres, whose radii are about 0.4 of each atom's shortest bond and so grow with it, are Mn1 ±2.53, Mn2 ±2.65 μB.", "This is the lowest state found from 41 collinear starts. On one structure close to the final one, rougher runs with fewer k-points give the states these energies in meV per Mn, by the share of pairs that are opposed: this order (2/3 of Mn2–Mn2 at 2.40 Å and all of Mn1–Mn2 at 2.47 Å), −104; 2/3 of Mn2–Mn2 at 2.40 Å and none of Mn1–Mn2 at 2.47 Å (1.1 to 2.4 μB on Mn), −61; 2/3 of Mn2–Mn2 at 2.40 Å and half of Mn1–Mn2 at 2.47 Å, −59; parallel (0.7 to 2.2 μB on Mn), 0. With each relaxed and with the full k-points, this state lies 77 meV per Mn below parallel spins. The list leaves out further states, from −48 up.", "By our own fit to the orders' energies, the couplings compete. So a non-collinear order, which this search leaves out, is likely to be lower.", "This order strains the crystal by up to 1.1% and shifts atoms by up to 0.06 Å, which is averaged out in the structure above.", "Band gap (r²SCAN+rVV10): none, so it is a metal. The density of states at the Fermi level, averaged over about 0.1 eV, is 0.80 per eV per atom.", "In r²SCAN+rVV10 it is a metal with spin–orbit coupling and without it. The coupling lowers the density of states at the Fermi level by 0.01 per eV per atom, to 0.79.", "Spin moments in μB with the coupling (and without it, on the same k-mesh), given without their signs, and started from the ground state's own along c: Mn 2.53 to 2.66 (2.53 to 2.66). Orbital moments aren't counted.", "In r²SCAN+rVV10 the coupling lowers the formation energy by 0.005 eV per atom, to −0.120."]}, "run_times": {"this_calculation": ["r²SCAN+rVV10 single point, 6 runs (12 atoms, spin-polarised): from 22 s (75 k-points) to 35 s (240 k-points, light settings) on 4 vCPUs (AMD EPYC), summing to 2.8 min.", "r²SCAN+rVV10 single point, 2 runs (spin-polarised, light settings): 1.7 min (12 atoms, 245 k-points) and 9.3 min (24 atoms, 120 k-points) on 16 vCPUs (Intel Xeon).", "r²SCAN+rVV10 relaxation, 10 runs (spin-polarised): from 16 s (12 atoms, 320 k-points, 8 steps) to 75 s (24 atoms, 128 k-points, 7 steps) on 16 vCPUs, summing to 7.5 min.", "r²SCAN+rVV10 single point, 8 runs (12 atoms): from 5 s (245 k-points, light settings) to 26 s (245 k-points, spin-polarised, light settings) on 4 vCPUs, summing to 82 s.", "r²SCAN+rVV10 single point, 36 runs (spin-polarised): from 7 s (12 atoms, 245 k-points, light settings) to 2.0 min (24 atoms, 300 k-points) on 16 vCPUs, summing to 16 min.", "r²SCAN+rVV10 single point with band energies (24 atoms, 280 k-points, bands at 150 k-points, spin-polarised): 86 s on 16 vCPUs (AMD EPYC).", "r²SCAN+rVV10 single point with density of states (24 atoms, 54 k-points, 432-point k-mesh for the density of states, spin-polarised): 65 s on 16 vCPUs (Intel Xeon).", "r²SCAN+rVV10+SOC single point with density of states (24 atoms, 54 k-points, 432-point k-mesh for the density of states): 23 min on 16 vCPUs (Intel Xeon).", "Together these used 16 vCPU-hours."]}}